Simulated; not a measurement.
{"formula": "TiFe6Ga6", "space_group": "Immm", "property": "plasma frequency and Fermi velocity", "method": {"name": "r²SCAN", "program": "The DFT code and BoltzTraP2 26.3.1", "known_error": "In our tests on 28 metals, its plasma frequencies missed the measured ones by 13% in the median and were mostly too high, most of all in the magnets Fe and FeSn, at 1.7 and 2.6 times the measured."}, "notes": ["BoltzTraP2 interpolated the bands from 1408 irreducible k-points. The sums over the Fermi surface are at 300 K, without spin–orbit coupling. The plasma frequency is Drude's, unscreened. All electrons are taken to have one mean free path λ, which isn't calculated. Correlations that make electrons heavier are left out.", "These are the figures of the magnetic order that is given, and can change much with that order.", "The remaining notes are on the crystal's structure and ground state.", "r²SCAN can give a metal moments that are too large, or that the real one lacks, and can choose the wrong order."], "structure": {"cell": {"a": 4.955, "b": 8.415, "c": 8.537}, "sites": [["Ti", "2a", 0, 0, 0], ["Fe", "4h", 0, 0.2555, 0.5], ["Fe", "8k", 0.25, 0.25, 0.25], ["Ga", "4g", 0, 0.3203, 0], ["Ga", "4i", 0, 0, 0.3378], ["Ga", "4j", 0.5, 0, 0.172]], "relaxed_in": "r²SCAN", "starting_structure": "a calculated one, made by putting other elements into a structure from the Materials Project or the Crystallography Open Database and relaxing it with the learned potential PET-OMat"}, "values": {"plasma_frequency_eV": 2.82, "rms_fermi_velocity_1e5_m_per_s": 3.18, "resistivity_times_mean_free_path_1e-16_ohm_m2": 22.1, "lowest_plasma_frequency_eV": 2.44, "highest_plasma_frequency_eV": 3.07, "resistivity_times_mean_free_path_along_best_axis_1e-16_ohm_m2": 19.1, "resistivity_times_mean_free_path_along_worst_axis_1e-16_ohm_m2": 26.3, "spin_polarisation_of_current_percent": 51}, "ground_state": {"method": "r²SCAN", "program": "dft", "energy_above_hull_meV_per_atom": 0, "magnetic_order": "ferromagnetic"}, "notes_on_the_results": {"notes": ["The plasma frequency is 3.07 eV along b, 2.92 along a and 2.44 along c, with a root mean square of 2.82.", "The resistivity times λ is 19.1 × 10⁻¹⁶ Ω m² along a, 22.1 along b and 26.3 along c, with a harmonic mean of 22.1.", "The mean plasma frequency is 2.45 eV for the majority spin and 1.40 eV for the minority spin, which add in squares. In these sums the two spins have 0.28 and 0.13 states per eV and atom, with root-mean-square velocities of 3.35 and 2.79 × 10⁵ m/s. With one relaxation time, the current's spin polarisation is 51%, in favour of the majority spin."]}, "run_times": {"this_property": ["r²SCAN single point with band energies, 10 runs (13 atoms, 576 k-points, spin-polarised): from 35 s (bands at 89 k-points) to 73 s (bands at 469 k-points) on 16 vCPUs (AMD EPYC), summing to 9.2 min.", "BoltzTraP2, band interpolation and Boltzmann transport, 4 runs (13 atoms): from 4 s (16 bands, 200 irreducible k-points) to 20 s (17 bands, 1,408 irreducible k-points) on 4 vCPUs (AMD EPYC), summing to 35 s.", "Together these used 2.5 vCPU-hours."]}}